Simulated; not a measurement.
{"formula": "MgNiCo5O12", "space_group": "P1", "property": "relaxed structure and formation energy", "method": {"name": "r²SCAN+U+rVV10 (U = 2.4 eV on Ni and 2.3 eV on Co)", "program": "dft", "known_error": "On oxides and halides with a U in our tests, it missed measured formation enthalpies by 0.03 eV per atom and volumes by 2% on average. Its competing phases and elements may have used any of our builds. Put on one zero, their energies agreed within 0.13 meV per atom in nine of ten, but about one magnetic run in fifty ended in another state."}, "notes": ["A learned potential took the relaxation's first steps, and DFT finished it. No distortion of lower symmetry was looked for, except any that an order of spins or orbitals brings, so the crystal may be unstable against one.", "The hull is built from a list of measured and predicted phases of these elements, in the same method. Most of those were relaxed by a learned potential and then loosely by DFT, which in a few left the potential's cell as it was.", "The energies of the metals with a U, and of O₂, F₂ and Cl₂, each have a shift that is fitted to measured formation enthalpies.", "A label such as Co1 counts that element's sites, in the structure's order.", "The formation energy is relative to hcp Mg, Ni's fitted energy, Co's fitted energy and O₂'s fitted energy.", "In our tests on oxides, the gap in r²SCAN with a U missed measured ones by 0.5 eV on average, and was about as often too wide as too narrow.", "r²SCAN+U+rVV10 can choose the wrong magnetic order, or give one to a crystal that really has none.", "With a U, an order of the d orbitals can distort a crystal far more than it really does."], "caution": "Some of these results are doubtful; see the notes after them.", "values": {"formation_energy_eV_per_atom": -1.12, "energy_above_hull_meV_per_atom": 139, "band_gap_eV": 1.44, "density_g_per_cm3": 5.11, "volume_Å3_per_atom": 9.75, "magnetic_order": "antiferromagnetic", "kind_of_order_is_decided_in_this_method": true, "net_moment_μB_per_formula_unit": 0.0, "dimensions_of_bonding": 2, "is_polar": true, "nearest_neighbours_Å": {"Co–O": 1.83, "Ni–O": 1.85, "Mg–O": 2.09}, "neighbours": {"Mg": "6 O (1 at 2.09, 1 at 2.10 and 4 at 2.11 Å) [MgO₆ octahedron, angles 78 to 102°]", "Ni": "6 O (3 at 1.85, 2 at 1.87 and 1 at 1.91 Å) [NiO₆ octahedron, angles 83 to 97°]", "Co1, Co2, Co3, Co4 and Co5": "6 O at 1.83 to 1.94 Å [CoO₆ octahedron, angles 83 to 103°]", "O1, O5 and O9": "3 Co at 1.90 to 1.92 Å and 1 Mg at 2.11 Å", "O2, O6 and O10": "3 Co at 1.83 to 1.87 Å", "O3, O7 and O11": "2 Co at 1.83 to 1.88 Å and 1 Ni at 1.85 Å", "O4, O8 and O12": "2 Co at 1.89 to 1.94 Å, 1 Ni at 1.87 to 1.91 Å and 1 Mg at 2.09 to 2.11 Å"}, "shortest_distances_of_other_pairs_Å": {"Mg–Co": 2.59, "Co–Co": 2.77, "Ni–Co": 2.78, "Mg–Ni": 2.89}, "lowest_mixture_of_other_formulas": [{"formula": "Co3O4", "space_group": "Fd-3m", "share_of_atoms": 0.368, "formation_energy_eV_per_atom": -1.294, "structure_is_from": "the Materials Project"}, {"formula": "MgCo2O4", "space_group": "Fd-3m", "share_of_atoms": 0.368, "formation_energy_eV_per_atom": -1.768, "structure_is_from": "the Materials Project"}, {"formula": "O2", "share_of_atoms": 0.15}, {"formula": "Ni7O8", "space_group": "Fm-3m", "share_of_atoms": 0.113, "formation_energy_eV_per_atom": -1.155, "structure_is_from": "our own calculations"}], "energy_above_that_mixture_meV_per_atom": 139}, "structure": {"cell": {"a": 4.819, "b": 4.824, "c": 9.338, "alpha": 85.04, "beta": 80.08, "gamma": 60.05}, "sites": [["Mg", "1a", 0, 0, 0], ["Ni", "1a", 0.5764, 0.003, 0.2605], ["Co", "1a", 0.0924, 0.001, 0.7185], ["Co", "1a", 0.2452, 0.6684, 0.2618], ["Co", "1a", 0.4188, 0.3349, 0.7382], ["Co", "1a", 0.7535, 0.6678, 0.7365], ["Co", "1a", 0.9096, 0.3388, 0.2649], ["O", "1a", 0.0484, 0.3198, 0.8419], ["O", "1a", 0.119, 0.6593, 0.6313], ["O", "1a", 0.2117, 0.3322, 0.3627], ["O", "1a", 0.2709, 0.0078, 0.1528], ["O", "1a", 0.3699, 0.6847, 0.842], ["O", "1a", 0.4642, 0.9987, 0.6328], ["O", "1a", 0.547, 0.6714, 0.3627], ["O", "1a", 0.6261, 0.3247, 0.152], ["O", "1a", 0.7356, 0.9981, 0.8423], ["O", "1a", 0.7798, 0.3465, 0.6322], ["O", "1a", 0.8717, 0.006, 0.3628], ["O", "1a", 0.9435, 0.6799, 0.1522]], "relaxed_in": "r²SCAN+U+rVV10 (U = 2.4 eV on Ni and 2.3 eV on Co)", "before_relaxation": {"source": "a calculated one from the Materials Project", "space_group": "Cm", "cell": {"a": 4.946, "b": 8.425, "c": 9.933, "beta": 98.02}, "sites": [["Mg", "2a", 0, 0, 0], ["Ni", "2a", 0.3956, 0, 0.2533], ["Co", "2a", 0.9169, 0, 0.7333], ["Co", "4b", 0.3931, 0.3345, 0.2533], ["Co", "4b", 0.4201, 0.167, 0.7505], ["O", "2a", 0.0594, 0, 0.3528], ["O", "2a", 0.2653, 0, 0.8485], ["O", "2a", 0.5472, 0, 0.6545], ["O", "2a", 0.7272, 0, 0.1419], ["O", "4b", 0.066, 0.1707, 0.6533], ["O", "4b", 0.0908, 0.332, 0.3459], ["O", "4b", 0.1918, 0.1622, 0.1501], ["O", "4b", 0.2886, 0.3418, 0.849]]}}, "notes_on_the_results": {"notes": ["The crystal's structure is within 0.1 Å of space group Cm.", "The crystal's relaxation began in space group Cm with 19 atoms in the primitive cell, and didn't keep that symmetry.", "Through its 6 O, Mg shares a face with 1 Co, edges with 1 Ni and 2 Co, and corners with 1 Ni and 8 Co. Through its 6 O, Ni shares edges with 1 Mg and 6 Co, and a corner with 1 Mg. Through its 6 O, Co1 shares a face with 1 Mg, and edges with 6 Co. Through their 6 O, Co2 and Co5 each share edges with 1 Mg, 3 Ni and 3 Co, and a corner with 1 Mg. Through their 6 O, Co3 and Co4 each share edges with 6 Co, and corners with 3 Mg.", "The strongest bonds, judged by their lengths, form layers, and the shortest contact between those is O–O at 2.93 Å.", "Another structure of this formula, one from the Materials Project in space group P31m, is level with the crystal, and has nearly the same volume.", "Occupations of the d shells' natural orbitals, out of 1 for each spin, with U = 2.3 eV on Co and 2.4 eV on Ni: Ni, majority 1.00 × 2, 0.99, 0.55, 0.54 and minority 1.00 × 2, 0.99, 0.54, 0.52; Co1, majority 1.00, 0.99 × 2, 0.55, 0.54 and minority 0.99 × 2, 0.43, 0.42, 0.21; Co5, majority 1.00, 0.99 × 2, 0.55, 0.54 and minority 0.99 × 2, 0.44, 0.39, 0.19; Co2, 0.99 × 2, 0.97, 0.36, 0.34 in both spins. Other sites are left out.", "The electrons with a U may settle in several states, and this is the lowest that a search found in this cell. The orbitals with a U have less symmetry than the starting structure, and the atoms were free to follow.", "Whether the band gap is direct is left open, since the calculated cell, of 38 atoms, is nearly 6 copies of a smaller one, whose bands it folds together."]}, "run_times": {"relaxation_and_ground_state": ["The learned potential PET-OMat, first guess at the structure, which DFT may not use (19 atoms): 12 s on 4 vCPUs (AMD EPYC).", "r²SCAN+U+rVV10 single point, 61 runs: from 9 s (19 atoms, 60 k-points, light settings) to 1.7 min (19 atoms, 168 k-points, spin-polarised, light settings) on 16 vCPUs (AMD EPYC), summing to 40 min.", "r²SCAN+U+rVV10 search for the lowest filling of the orbitals, 3 runs (19 atoms, spin-polarised, light settings): from 5.4 min to 26 min (both of those: 18 k-points) on 4 vCPUs (AMD EPYC), summing to 45 min.", "r²SCAN+U+rVV10 search for the lowest filling of the orbitals (38 atoms, 8 k-points, spin-polarised, light settings): 38 s on 16 vCPUs (AMD EPYC).", "r²SCAN+U+rVV10 single point, 5 runs (19 atoms, spin-polarised): from 68 s (50 k-points) to 8.1 min (168 k-points, light settings) on 16 vCPUs (AMD EPYC), summing to 19 min.", "r²SCAN+U+rVV10 single point (38 atoms, 84 k-points, spin-polarised, light settings): 9.3 min on 32 vCPUs (AMD EPYC).", "r²SCAN+U+rVV10 relaxation, 7 runs (spin-polarised): from 37 s (19 atoms, 60 k-points, 6 steps) to 3.9 min (19 atoms, 108 k-points, 18 steps) on 16 vCPUs (AMD EPYC), summing to 13 min.", "r²SCAN+U+rVV10 single point, with its SCF unconverged (38 atoms, 84 k-points, spin-polarised, light settings): 9.4 min on 16 vCPUs (AMD EPYC).", "r²SCAN+U+rVV10 single point with band energies, 3 runs (38 atoms, 112 k-points, spin-polarised): from 95 s (bands at 15 k-points) to 2.7 min (bands at 125 k-points) on 16 vCPUs (AMD EPYC), summing to 6.3 min.", "Together these used 31 vCPU-hours."]}}